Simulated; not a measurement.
{"formula": "ZnGaPS", "space_group": "R3m", "property": "electric field gradients and quadrupole couplings", "method": {"name": "r²SCAN", "program": "dft", "known_error": "In our tests on 74 crystals, 83 quadrupole couplings of various elements lay typically 10% from the measured ones, and within 25% four times in five, though small ones can be far off."}, "notes": ["The gradients are for atoms at rest. Vzz is the tensor's principal value of largest size. A coupling is the size of eQVzz/h, for the isotope's tabulated quadrupole moment Q (Stone, IAEA, INDC(NDS)-0833, 2021).", "The remaining notes are on the crystal's structure and ground state.", "The gap in r²SCAN is typically 20 to 30% too narrow, by our tests."], "structure": {"cell": {"a": 3.834, "c": 18.833}, "sites": [["Zn", "3a", 0, 0, 0], ["Ga", "3a", 0, 0, 0.4972], ["P", "3a", 0, 0, 0.1242], ["S", "3a", 0, 0, 0.6218]], "relaxed_in": "r²SCAN", "starting_structure": "a calculated one from the Materials Project"}, "values": {"sites": {"Zn": {"Vzz_1e21_V_per_m2": -3.59, "asymmetry": 0.0, "isotope": "67Zn", "quadrupole_coupling_size_MHz": 10.6, "highest_NQR_line_MHz": 3.18}, "Ga": {"Vzz_1e21_V_per_m2": 6.48, "asymmetry": 0.0, "Vzz_axis": "along c (towards a neighbouring S)", "isotope": "69Ga", "quadrupole_coupling_size_MHz": 26.8, "highest_NQR_line_MHz": 13.4}, "P": {"Vzz_1e21_V_per_m2": -2.09, "asymmetry": 0.0}, "S": {"Vzz_1e21_V_per_m2": 2.88, "asymmetry": 0.0, "isotope": "33S", "quadrupole_coupling_size_MHz": 4.84, "highest_NQR_line_MHz": 2.42}}}, "ground_state": {"method": "r²SCAN", "program": "dft", "energy_above_hull_meV_per_atom": 25, "magnetic_order": "none"}, "notes_on_the_results": {"notes": ["By Löwdin's projections, Ga's p orbital along the axis of Vzz holds 0.55 electrons, and the two across it 0.64 each on average. These counts move charge from anions to cations, so they compare only between sites with like neighbours, and to about 0.03 electron. So small an imbalance says little about the gradient."]}, "run_times": {"this_property": ["r²SCAN single point with electric field gradients (4 atoms, 500 k-points): 3 s on 4 vCPUs (AMD EPYC).", "r²SCAN single point (4 atoms, 500 k-points): 4 s on 4 vCPUs (AMD EPYC).", "Together these used 28 vCPU-seconds."]}}